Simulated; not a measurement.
{"material": "amorphous Ni₅₁N₂₈Si₂₁", "nominal_atomic_percent": {"N": 28.0, "Ni": 51.0, "Si": 21.0}, "how_its_cells_were_made": "The learned potential PET-MAD-S 1.6 cooled 6 melts of about 100 atoms (starting temperature 2000 to 2400 K) at 45 to 53 K/ps, with its pressure corrected to DFT's, to 45% of their starting temperature, and then to 300 K in a few ps. VASP, in r²SCAN at one k-point, without spin, then relaxed each glass's atoms and volume at 0 K. Springs keep nitrogen atoms from pairing while a cell is hot, so a real melt might lose that nitrogen as gas. So fast a quench leaves more disorder than a real glass has, and the composition may really crystallise or unmix. A quench can leave far fewer Si–N bonds than a sputtered film has.", "caution": "Some of these results are doubtful; see the notes after them.", "cell": "Number 2 of 6. One cell's values scatter about the glass's.", "atoms_in_the_cell": {"N": 28, "Ni": 51, "Si": 21}, "structure": {"method": "A learned potential's quench, relaxed in r²SCAN by VASP.", "cubic_cell_side_angstrom": 10.199, "positions_angstrom": {"N": [[6.55, 7.55, 4.55], [6.58, 10.07, 5.64], [2.26, 6.87, 7.28], [0.06, 8.58, 7.91], [5.01, 8.38, 7.18], [1.77, 4.2, 6.31], [6.41, 1.37, 0.02], [5.9, 9.78, 2.89], [3.97, 4.51, 8.05], [4.5, 4.3, 1.31], [5.49, 2.06, 4.39], [3.5, 6.71, 10.18], [3.96, 9.33, 0.86], [3.36, 8.49, 4.29], [5.34, 7.08, 1.98], [8.02, 1.46, 3.7], [7.07, 4.98, 0.88], [7.93, 8.06, 2.08], [4.4, 5.49, 5.88], [9.01, 9.02, 4.9], [1.23, 2.02, 4.68], [0.62, 4.7, 3.91], [6.19, 8.0, 9.73], [6.39, 3.48, 6.68], [7.72, 8.03, 7.2], [5.92, 4.87, 3.55], [6.45, 5.92, 7.92], [3.28, 3.81, 3.86]], "Ni": [[0.3, 6.79, 7.32], [10.16, 8.26, 9.68], [8.69, 9.52, 8.06], [7.37, 5.78, 4.43], [1.45, 2.93, 7.72], [9.02, 6.57, 2.59], [2.15, 9.05, 0.42], [4.62, 2.68, 0.44], [1.6, 1.62, 9.57], [6.94, 3.1, 0.32], [8.23, 6.02, 7.01], [1.71, 8.95, 3.54], [2.03, 7.64, 5.54], [0.64, 7.85, 1.75], [4.01, 2.09, 3.32], [2.82, 3.9, 1.95], [9.75, 5.88, 5.08], [9.01, 4.13, 3.69], [3.62, 7.07, 3.12], [7.7, 5.37, 9.32], [3.11, 9.98, 5.36], [1.44, 4.16, 9.97], [2.8, 1.4, 1.44], [3.84, 4.87, 9.94], [9.42, 0.13, 3.56], [1.3, 9.85, 8.32], [9.94, 4.11, 6.6], [3.88, 9.72, 2.87], [5.41, 1.49, 8.58], [7.92, 3.26, 7.99], [5.32, 0.48, 1.21], [7.9, 7.42, 0.28], [0.23, 9.39, 6.21], [5.09, 2.14, 6.22], [0.76, 0.24, 1.8], [1.39, 6.34, 3.52], [9.4, 2.99, 9.93], [3.15, 8.6, 7.63], [4.58, 7.58, 5.36], [7.32, 1.1, 7.01], [8.98, 2.06, 5.28], [9.97, 6.02, 0.29], [9.7, 0.49, 10.03], [9.71, 1.54, 7.64], [2.0, 6.88, 9.17], [3.66, 0.3, 9.61], [8.84, 2.09, 2.07], [2.27, 6.18, 1.25], [6.88, 3.19, 3.7], [0.54, 4.57, 2.06], [3.23, 1.01, 7.41]], "Si": [[7.5, 8.58, 5.6], [0.82, 2.46, 1.29], [7.84, 1.26, 9.22], [4.79, 7.8, 0.45], [6.42, 8.13, 2.92], [3.49, 2.87, 8.66], [7.84, 3.96, 5.75], [5.13, 10.08, 6.75], [1.28, 1.19, 6.26], [2.94, 5.32, 6.87], [10.11, 7.87, 4.25], [2.02, 0.97, 3.52], [6.48, 0.69, 4.09], [4.3, 5.19, 4.18], [9.85, 4.88, 8.61], [6.28, 7.63, 8.08], [5.44, 4.83, 7.15], [5.75, 5.34, 1.89], [1.76, 3.66, 4.69], [9.08, 9.22, 1.44], [8.58, 4.37, 1.48]]}}, "density": {"method": "The volume that VASP's r²SCAN gave after the learned potential's quench.", "known_error": "Against 31 measured amorphous metals it was 3% high on average, and its root-mean-square error in a change was 9%.", "g_per_cm3": 6.22}, "resistivity": {"method": "Calculated by the Kubo–Greenwood formula, in r²SCAN without spin, by our plane-wave PAW DFT code, at 500 eV on a shifted 3×3×3 mesh. The formula's delta function is broadened to a half-width of 0.1 eV at 1/e of its height. The conductivity is averaged over the axes. The structure is VASP's relaxed one, with no thermal motion, so the temperature enters only by the Fermi function. Spin–orbit coupling, localisation beyond the cell, and a real sample's impurities, voids and surfaces are left out.", "known_error": "It narrowly missed our bar on 93 measured amorphous metals with under 40% of Mn, Fe and Co. It was about 10% low on average, and the root-mean-square error of the logarithm was 26% (32% among films), against 53% for one constant. By a split made afterwards, the 71 that are based on transition metals give 21% against 28%, with 83% of clearly different pairs in the right order, where our bar is 85%. All ten that measure over 300 µΩ cm came out at 0.4 to 0.7 of that. Only one of the 93 held nitrogen, and none was a boride or phosphide of an early transition metal.", "at_300_k_microohm_cm": 293.0, "at_other_broadenings_microohm_cm": {"0.05 eV": 281.0, "0.2 eV": 279.0, "0.4 eV": 253.0}, "notes_on_the_results": {"cautions": ["The ten checked alloys that were calculated at over 200 µΩ cm came out at 0.5 to 1.4 of their measured values, and mostly too low."]}}, "density_of_states": {"method": "Our sums over the same levels, in r²SCAN without spin, by our plane-wave PAW DFT code, each broadened by exp(−x²/s²) with s = 0.15 eV, and counting both spins.", "known_error": "It wasn't checked against measurements. A measured Sommerfeld coefficient is larger than the bare one, by the electrons' coupling to vibrations and spins.", "at_the_fermi_level_per_ev_and_atom": 0.55}, "notes_on_the_results": {"caution": ["Some or all of this alloy's cells have partly unmixed, into domains about as wide as a cell. So the values can depend on the cell's size, and needn't be a uniform glass's."]}, "run_times": ["r²SCAN ground state and Kubo–Greenwood sums in our DFT code (100 atoms): 155 s on 16 vCPUs (AMD EPYC)."]}